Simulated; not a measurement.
{"formula": "MnPt4CuGa2", "space_group": "P4/mmm", "property": "altermagnetism and spin splitting", "method": {"name": "r²SCAN", "program": "dft", "known_error": "Its classing of a given order agreed with a second analysis for all 137 antiferromagnets in our tests, so it is as sure as the calculated order and structure."}, "notes": ["The values leave out spin–orbit coupling.", "The remaining notes are on the crystal's structure and ground state.", "r²SCAN can give a metal moments that are too large, or that the real one lacks, and can choose the wrong order."], "structure": {"cell": {"a": 4.509, "c": 5.653}, "sites": [["Mn", "1a", 0, 0, 0], ["Pt", "4i", 0, 0.5, 0.2513], ["Cu", "1d", 0.5, 0.5, 0.5], ["Ga", "1b", 0, 0, 0.5], ["Ga", "1c", 0.5, 0.5, 0]], "relaxed_in": "r²SCAN", "starting_structure": "a calculated one from the Open Quantum Materials Database"}, "values": {"is_altermagnet": false, "largest_spin_moment_within_a_sphere_μB": 3.97}, "ground_state": {"method": "r²SCAN", "program": "dft", "energy_above_hull_meV_per_atom": 53, "magnetic_order": "antiferromagnetic"}, "notes_on_the_results": {"notes": ["In the calculated order, spins are opposed in all of the Mn–Mn pairs at 4.51 Å and in all at 5.65 Å. The real crystal's pattern can be another.", "It isn't an altermagnet, since a translation takes one spin's atoms to the other's, which makes the two spins' bands the same at every k-point. None of the orders that were searched is one."]}}